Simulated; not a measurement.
{"formula": "VMoO5", "space_group": "P4/n", "property": "relaxed structure and ground state", "method": {"name": "PBEsol", "program": "VASP 6.6.1", "in_general": "The crystal is relaxed with density functional theory in VASP, a plane-wave PAW code, using PBEsol, a GGA functional, with spin. DFT starts from a learned potential's guess (PET-MAD or PET-OMat) where that lies near the starting structure, and from the starting structure too where the guess goes far. A few collinear magnetic orders are tried wherever a moment survives, and the relaxation keeps the starting symmetry unless such an order lowers it. All this is at 0 K, for perfectly ordered crystals, without zero-point energy, spin–orbit coupling, a Hubbard U or long-range dispersion forces. VASP gives the energies, forces and stresses, and our own optimiser moves the atoms and the cell, with the stress corrected for the finite cutoff."}, "structure": {"origin_choice": 2, "cell": {"a": 6.599, "c": 4.419}, "sites": [["V", "2c", 0.25, 0.25, 0.3361], ["Mo", "2a", 0.25, 0.75, 0], ["O", "2c", 0.25, 0.25, 0.6973], ["O", "8g", 0.032, 0.7464, 0.766]], "relaxed_in": "PBEsol", "starting_structure": "a measured one from the Crystallography Open Database", "before_relaxation": {"space_group": "P4/n", "origin_choice": 2, "cell": {"a": 6.608, "c": 4.265}, "sites": [["V", "2c", 0.25, 0.25, 0.3395], ["Mo", "2a", 0.25, 0.75, 0], ["O", "2c", 0.25, 0.25, 0.7327], ["O", "8g", 0.0377, 0.7034, 0.7597]]}}, "values": {"volume_Å3_per_atom": 13.75, "density_g_per_cm3": 3.92, "formation_energy_eV_per_atom": -2.16, "band_gap_eV": 0.41, "least_direct_gap_eV": 0.43, "magnetic_order": "antiferromagnetic", "net_spin_moment_μB_per_formula_unit": 0.0, "largest_atomic_spin_moment_μB": 0.43}, "measured": ["Measured at an unlisted temperature: a = 6.608 Å and c = 4.265 Å (Acta Chemica Scandinavica 20, 722, 1966; COD 1535988). The relaxed volume is 3.3% larger. In the measured cell, the relaxed fractional coordinates put every atom within 0.29 Å of its measured place. One V atom's 5 nearest O in the measured crystal lie at a mean of 1.91 Å, and in the relaxed one the same atoms lie at a mean of 1.85 Å. Either the calculation or the measurement may be at fault, since published coordinates are often much less sure than the cell."], "notes_on_the_results": {"notes": ["Relaxed VMoO₅: space group P4/n, which is within 0.1 Å of space group P4/nmm, 14 atoms in the primitive cell, 13.75 Å³ per atom, 3.92 g/cm³", "Neighbours: V has 5 O (1 at 1.60 and 4 at 1.92 Å) [VO₅ square pyramid]. Mo has 4 O at 1.77 Å [MoO₄ tetrahedron]. O1 has 1 V at 1.60 Å. O2 has 1 Mo at 1.77 Å and 1 V at 1.92 Å (Mo–O–V 158°). The shortest V–Mo distance is 3.62 Å.", "The strongest bonds, judged by their lengths, form layers, and the shortest contact between those is V–O at 2.82 Å.", "DFT ends in this structure both from the starting structure and from a learned potential's guess.", "Formation energy: −2.160 eV per atom, from bcc V (space group Im-3m), bcc Mo (space group Im-3m) and O₂ molecules.", "Magnetism: antiferromagnetic, with no net moment. Spins are parallel out to 4.42 Å, and opposed in all of the V–V pairs at 4.89 Å and in all at 5.53 Å. The spins form alternating (100) layers, 3.3 Å apart. The moments within atomic spheres, whose radii are about 0.4 of each atom's shortest bond and so grow with it, are V ±0.43, O1 ±0.05 μB.", "No state is clearly lower than this one, of those found from eight collinear starts. On the structure relaxed from parallel spins, rougher runs with fewer k-points give the states these energies in meV per V, by the share of V–V pairs that are opposed: all at 4.43 Å and none at 4.88 Å, −58; this order (none at 4.43 Å and all at 4.88 Å), −57; all at 4.43 Å and all at 4.88 Å (0.2 μB on V), −0.5; parallel (0.2 μB on V), 0. With each relaxed and with the full k-points, this state lies 58 meV per V below parallel spins. The list leaves out further states, from +0.3 up. In the list, the state at 0 is a metal.", "Band gap (PBEsol): 0.41 eV, indirect, from A to M. The least direct gap is 0.43 eV, at M."]}, "run_times": {"this_calculation": ["VASP, PBEsol single point, 7 runs (14 atoms, light settings): from 33 s (24 k-points, spin-polarised) to 1.9 min (72 k-points, spin-polarised) on 16 vCPUs, summing to 6.9 min.", "VASP, PBEsol single point, 4 runs (28 atoms, spin-polarised, light settings): from 2.1 min (36 k-points) to 3.9 min (32 k-points) on 32 vCPUs, summing to 11 min.", "The learned potential PET-OMat, finite-difference Hessian to precondition DFT's relaxation, 10 runs: from 9 s to 17 s (both of those: 14 atoms) on 4 vCPUs (AMD EPYC), summing to 2.0 min.", "VASP, PBEsol relaxation, 8 runs (14 atoms): from 5.1 min (128 k-points, 6 steps) to 17 min (128 k-points, spin-polarised, 11 steps) on 16 vCPUs, summing to 81 min.", "VASP, PBEsol relaxation, 2 runs (28 atoms, spin-polarised): 12 min (64 k-points, 3 steps) and 13 min (36 k-points, 7 steps) on 32 vCPUs.", "VASP, PBEsol single point with band energies (14 atoms, 128 k-points, bands at 114 k-points, spin-polarised): 7.1 min on 16 vCPUs (AMD EPYC).", "Together these used 45 vCPU-hours."]}}